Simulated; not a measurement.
{"formula": "ScMnCoGe2", "space_group": "I-4m2", "property": "electric field gradients and quadrupole couplings", "method": {"name": "r²SCAN", "program": "dft", "known_error": "In our tests on 74 crystals, none a known magnet or with a U, 83 quadrupole couplings lay typically 10% from the measured ones, but small ones can be far off, and in four salts with nearly degenerate d orbitals Fe's Mössbauer splittings were mostly 1.6 to 3 times too large."}, "notes": ["The gradients are for atoms at rest. Vzz is the tensor's principal value of largest size. A coupling is the size of eQVzz/h, for the isotope's tabulated quadrupole moment Q (Stone, IAEA, INDC(NDS)-0833, 2021).", "The gradients are those of the magnetic state, whose order, uneven filling of the orbitals or slight distortion can give a site a gradient or an asymmetry that the structure's symmetry forbids. Where it makes a site's atoms differ, the largest is given. An NQR line leaves out the hyperfine field of that order, which would split it.", "The remaining notes are on the crystal's structure and ground state.", "r²SCAN puts the magnetic metals Cr, Fe and Co too low in energy beside many of their compounds, so one that has been made can seem unstable, most of all where that element is among its competing phases.", "r²SCAN can give a metal moments that are too large, or that the real one lacks, and can choose the wrong order."], "caution": "Some of these results are doubtful; see the notes after them.", "values": {"sites": {"Sc": {"Vzz_1e21_V_per_m2": -0.28, "asymmetry": 0.0, "Vzz_axis": "along c", "isotope": "45Sc", "quadrupole_coupling_size_MHz": 1.5, "highest_NQR_line_MHz": 0.321}, "Mn": {"Vzz_1e21_V_per_m2": 1.54, "asymmetry": 0.0, "isotope": "55Mn", "quadrupole_coupling_size_MHz": 12.2, "highest_NQR_line_MHz": 3.67}, "Co": {"Vzz_1e21_V_per_m2": 4.39, "asymmetry": 0.0, "isotope": "59Co", "quadrupole_coupling_size_MHz": 44.6, "highest_NQR_line_MHz": 9.56}, "Ge": {"Vzz_1e21_V_per_m2": 4.64, "asymmetry": 0.68, "isotope": "73Ge", "quadrupole_coupling_size_MHz": 22.0, "highest_NQR_line_MHz": 3.53}}}, "structure": {"cell": {"a": 3.815, "c": 10.616}, "sites": [["Sc", "2a", 0, 0, 0], ["Mn", "2c", 0, 0.5, 0.25], ["Co", "2d", 0, 0.5, 0.75], ["Ge", "4e", 0, 0, 0.3868]], "relaxed_in": "r²SCAN", "starting_structure": "a calculated one from the Alexandria database"}, "ground_state": {"method": "r²SCAN", "program": "dft", "energy_above_hull_meV_per_atom": 55, "magnetic_order": "ferromagnetic"}, "notes_on_the_results": {"notes": ["At Mn, Co and Ge, a coarser mesh of k-points may change the gradient by up to a quarter, or by 0.04 × 10²¹ V/m² where it is small."]}, "run_times": {"this_property": ["r²SCAN single point with electric field gradients (5 atoms, 5,400 k-points, spin-polarised): 56 s on 16 vCPUs (AMD EPYC).", "r²SCAN single point with electric field gradients (5 atoms, 2,304 k-points, spin-polarised): 2.6 min on 4 vCPUs (Intel Xeon).", "Together these used 25 vCPU-minutes."]}}